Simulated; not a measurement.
{"formula": "Pt5SiSb", "space_group": "P4/mmm", "property": "plasma frequency and Fermi velocity", "method": {"name": "r²SCAN", "program": "The DFT code and BoltzTraP2 26.3.1", "known_error": "In our tests on 28 metals, its plasma frequencies missed the measured ones by 13% in the median and were mostly too high, most of all in the magnets Fe and FeSn, at 1.7 and 2.6 times the measured."}, "notes": ["BoltzTraP2 interpolated the bands from 175 irreducible k-points. The sums over the Fermi surface are at 300 K, without spin–orbit coupling. The plasma frequency is Drude's, unscreened. All electrons are taken to have one mean free path λ, which isn't calculated. Correlations that make electrons heavier are left out."], "caution": "The crystal's structure or ground state is in some doubt; see the notes after the results.", "values": {"plasma_frequency_eV": 3.84, "rms_fermi_velocity_1e5_m_per_s": 4.6, "resistivity_times_mean_free_path_1e-16_ohm_m2": 16.4, "lowest_plasma_frequency_eV": 3.46, "highest_plasma_frequency_eV": 4.51, "resistivity_times_mean_free_path_along_best_axis_1e-16_ohm_m2": 11.6, "resistivity_times_mean_free_path_along_worst_axis_1e-16_ohm_m2": 20.5}, "structure": {"cell": {"a": 3.959, "c": 7.205}, "sites": [["Pt", "1a", 0, 0, 0], ["Pt", "4i", 0, 0.5, 0.2998], ["Si", "1b", 0, 0, 0.5], ["Sb", "1c", 0.5, 0.5, 0]], "relaxed_in": "r²SCAN", "starting_structure": "a calculated one from the Materials Project"}, "ground_state": {"method": "r²SCAN", "program": "dft", "energy_above_hull_meV_per_atom": 58, "magnetic_order": "none"}, "notes_on_the_results": {"notes": ["The plasma frequency is 3.46 eV in the ab plane and 4.51 along c, with a root mean square of 3.84. On their own k-mesh, these sums have 0.43 states per eV and atom at the Fermi level.", "The resistivity times λ is 20.5 × 10⁻¹⁶ Ω m² in the ab plane and 11.6 along c, with a harmonic mean of 16.4.", "The remaining notes are on the crystal's structure and ground state.", "Learned potentials relaxed some other structures of this formula and put them higher, and DFT didn't calculate them, so one may still be lower."]}, "run_times": {"this_property": ["r²SCAN single point with band energies, 2 runs (7 atoms, 384 k-points): 13 s (bands at 75 k-points) and 15 s (bands at 175 k-points) on 4 vCPUs (AMD EPYC).", "r²SCAN single point with band energies (7 atoms, 384 k-points, bands at 320 k-points): 11 s on 16 vCPUs (AMD EPYC).", "BoltzTraP2, band interpolation and Boltzmann transport, 2 runs (7 atoms, 6 bands): 5 s (75 irreducible k-points) and 5 s (175 irreducible k-points) on 4 vCPUs (Intel Xeon).", "Together these used 5.5 vCPU-minutes."]}}